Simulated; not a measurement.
{"formula": "RbIn2PuI6", "space_group": "R3", "property": "band gap", "method": {"name": "HSE06, without phonons or spin–orbit coupling", "program": "dft", "known_error": "We have no test on such magnets, and in our tests on four magnetic dioxides of actinides HSE06 missed the measured gap by 0.3 eV on average."}, "notes": ["Whether the gap is direct is judged in the zone of the magnetic cell, which is twice as large as the crystal's primitive cell and folds its bands.", "Spin–orbit coupling, which is left out, splits a partly filled f shell, and may change this gap markedly.", "The remaining notes are on the crystal's structure and ground state.", "A partly filled 5f shell has several states in r²SCAN, and a calculation can end in one that is up to 0.1 eV per atom above the lowest, with another gap and another ranking of the magnetic orders.", "r²SCAN puts the filled 5f levels of plutonium too high and the empty ones too low, so the real gap may be much wider than r²SCAN's, as it was by 1.5 to 2 eV in our tests of three dioxides.", "r²SCAN+rVV10 can choose the wrong magnetic order, or give one to a crystal that really has none."], "caution": "The crystal's structure or ground state is in some doubt; see the notes after the results.", "values": {"band_gap_eV": 1.87, "gap_type": "indirect, but nearly direct", "least_direct_gap_eV": 1.88, "band_gap_with_spin_orbit_eV": null}, "structure": {"cell": {"a": 8.638, "c": 21.655}, "sites": [["Rb", "3a", 0, 0, 0], ["In", "3a", 0, 0, 0.2022], ["In", "3a", 0, 0, 0.724], ["Pu", "3a", 0, 0, 0.5214], ["I", "9b", 0.0577, 0.3505, 0.1093], ["I", "9b", 0.0714, 0.7003, 0.2794]], "relaxed_in": "r²SCAN+rVV10", "starting_structure": "a calculated one from the Alexandria database"}, "ground_state": {"method": "r²SCAN+rVV10", "program": "dft", "energy_above_hull_meV_per_atom": 67, "band_gap_eV": 0.75, "band_gap_with_spin_orbit_eV": 0.83, "magnetic_order": "antiferromagnetic", "kind_of_order_is_decided_in_this_method": false}, "notes_on_the_results": {"notes": ["HSE06 with spin–orbit coupling isn't set up here for magnets. The change that the coupling makes in r²SCAN+rVV10 would leave a gap of 1.95 eV, but what it does to this partly filled shell there needn't hold in HSE06.", "The remaining notes are on the crystal's structure and ground state.", "The ground state's moments on plutonium are the spins alone, without the orbital moments that spin–orbit coupling brings. The real moments on plutonium, and their order, may be quite different, or they may vanish.", "In its magnetic order, a distortion strains the crystal by up to 1.2% and shifts atoms by up to 0.05 Å, which is averaged out in the structure that is given.", "The ground state's band edges weren't searched for again with spin–orbit coupling, so its gap with that may be too wide."]}, "run_times": {"this_property": ["HSE06 single point with band energies, 2 runs (20 atoms, 4 k-points, bands at 5 k-points, spin-polarised): 16 to 44 min each on 32 vCPUs (Intel Xeon).", "PBEsol+U single point, with its SCF unconverged (20 atoms, 4 k-points, spin-polarised): 2.9 min on 4 vCPUs (Intel Xeon).", "PBEsol+U single point, 2 runs (20 atoms, 4 k-points, spin-polarised): 53 s to 4.6 min each on 4 vCPUs (Intel Xeon).", "PBEsol+U search for the lowest filling of the orbitals (20 atoms, 4 k-points, spin-polarised, light settings): 9.1 min on 4 vCPUs (Intel Xeon).", "Together these used 33 vCPU-hours."]}}